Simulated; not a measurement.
{"formula": "ZrCrAl6", "space_group": "P4/mmm", "property": "magnetic ground state among collinear orders", "method": {"name": "r²SCAN", "program": "dft", "known_error": "On metals of V to Ni other than oxides and halides in our tests, it told rightly whether a magnet has a net moment or is an antiferromagnet in 82 of 96, made strong magnets' net moments 14% too large on average, and gave moments to 13 of 22 that have no magnetic order. Its competing phases and elements may have used any of our builds. Put on one zero, their energies agreed within 0.13 meV per atom in nine of ten, but about one magnetic run in fifty ended in another state."}, "notes": ["The moments are spins alone, and a site's is that within a sphere whose radius is about 0.4 of its atom's shortest bond.", "A label such as Al1 counts that element's sites, in the structure's order.", "Moments that are too large can reverse the polarisation's sign, as they do in iron.", "r²SCAN puts the magnetic metals Cr, Fe and Co too low in energy beside many of their compounds, so one that has been made can seem unstable, most of all where that element is among its competing phases.", "In our tests r²SCAN made most magnetic metals' net moments too large, a few by over half. A weak moment can be several times too large, and even a large one may not be real."], "caution": "Some of these results are doubtful; see the notes after them.", "structure": {"cell": {"a": 3.897, "c": 8.471}, "sites": [["Zr", "1a", 0, 0, 0], ["Cr", "1d", 0.5, 0.5, 0.5], ["Al", "1b", 0, 0, 0.5], ["Al", "1c", 0.5, 0.5, 0], ["Al", "4i", 0, 0.5, 0.2634]], "relaxed_in": "r²SCAN", "starting_structure": "a guess, made by putting other elements into a structure that a learned potential had relaxed, and scaling its cell"}, "values": {"magnetic_order": "ferromagnetic", "kind_of_order_is_decided_in_this_method": false, "net_moment_μB_per_formula_unit": 2.45, "magnetisation_T": 0.22, "site_moments_μB": {"Cr": 2.83, "Al1": -0.09, "Al3": -0.06}, "spin_polarisation_at_fermi_level_percent": -29, "list_of_orders": [{"order": "parallel spins", "energy_meV_per_magnetic_atom": 0}, {"order": "spins opposed in none of the Cr–Cr pairs at 3.89 Å and half at 8.48 Å", "energy_meV_per_magnetic_atom": 6.4}, {"order": "spins opposed in none of the Cr–Cr pairs at 3.89 Å and all at 8.48 Å", "energy_meV_per_magnetic_atom": 16.4}, {"order": "spins opposed in half of the Cr–Cr pairs at 3.89 Å and none at 8.48 Å", "energy_meV_per_magnetic_atom": 85}, {"order": "spins opposed in all of the Cr–Cr pairs at 3.89 Å and all at 8.48 Å", "energy_meV_per_magnetic_atom": 199}]}, "ground_state": {"method": "r²SCAN", "program": "dft", "energy_above_hull_meV_per_atom": 29}, "notes_on_the_results": {"notes": ["By their coarse meshes of k-points, the list's energies can be several meV off.", "The polarisation is averaged over about 0.1 eV, and is negative since it favours the minority spin.", "The magnetic order is undecided, since the lowest states are too close to rank with confidence. One of them has opposed spins and no net moment, and the values are for another.", "This is the lowest state found from eight collinear starts. The list's distances and energies, per Cr, are from rougher runs with fewer k-points, on the structure relaxed from parallel spins. With the two compared states relaxed and with the full k-points, the best other state (spins opposed in none of the pairs at 3.89 Å and all at 8.48 Å) lies 2.1 meV per Cr higher. The list leaves out further states, from +120 up."]}}